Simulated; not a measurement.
{"formula": "Zr2NiGe", "space_group": "P2_1/m", "property": "orbital make-up of the electronic states", "method": {"name": "r²SCAN, with Löwdin's projections of the states", "program": "our DFT code", "known_error": "In our tests on 61 crystals, our DFT code and VASP agreed within 0.05 eV on a centre and 1 point on a share nine times in ten, but another choice of orbitals often changes a share by 10 to 60% of itself, and typically moves a centre by 0.1 eV, or by 0.3 for an early metal's d and 0.7 for a metal's p."}, "notes": ["Our DFT code projects the states on free atoms' orbitals, made orthogonal by Löwdin's method, and our own script averages over energy, so counts and shares are approximate.", "A shell's centre is the mean energy of the middle 80% of its filled states, over all its element's atoms, and its marks are the means around their 10% and 90% points. Its count includes its share of the bonds, so a formally empty shell has one too.", "Energies are from the Fermi level, and states are counted down to −12 eV, or −17 for Zr 4d, Ge 4s and Ge 4p. A shell may have gaps between its marks, so its centre is a mean and needn't be a level. Weight in a distant band can pull a mark far out, and the centre too.", "Densities of states are of both spins, and are converged to about 5%, except beside narrow peaks and in dips. Those at the Fermi level are averaged over about 0.1 eV, so beside a steep edge they take in its tail.", "The rest of the states lies in shells that aren't named, such as most elements' outer s, or in no orbital, as between the atoms. Most metals' empty p shells aren't projected on, so their neighbours' counts and shares take in part of that weight."], "values": {"filled_shells": {"Zr 4d": {"electrons_per_atom": 3.0, "centre_eV": -1.88, "lower_mark_eV": -4.9, "upper_mark_eV": -0.2}, "Ni 3d": {"electrons_per_atom": 8.7, "centre_eV": -2.31, "lower_mark_eV": -3.2, "upper_mark_eV": -1.2}, "Ge 4s": {"electrons_per_atom": 1.4, "centre_eV": -9.02, "lower_mark_eV": -9.8, "upper_mark_eV": -5.1}, "Ge 4p": {"electrons_per_atom": 3.2, "centre_eV": -2.89, "lower_mark_eV": -4.8, "upper_mark_eV": -0.8}}, "states_at_the_fermi_level_per_eV_per_atom": 0.79, "mean_states_per_eV_per_atom_in_ranges_from_the_fermi_level": {"−1.5 to 0 eV": 0.91, "−0.3 to 0 eV": 1.01, "0 to 0.3 eV": 0.75, "0 to 1.5 eV": 0.63}, "shares_at_the_fermi_level_percent": {"Zr 4d": 65, "Ni 3d": 17, "Ge 4p": 8, "Ge 4s": 1, "the rest": 10}, "states_at_the_fermi_level_per_eV_per_atom_of_its_element": {"Zr 4d": 1.02, "Ni 3d": 0.53, "Ge 4s": 0.017, "Ge 4p": 0.24}}, "structure": {"cell": {"a": 5.407, "b": 3.747, "c": 7.577, "beta": 110.99}, "sites": [["Zr", "2e", 0.2095, 0.25, 0.4393], ["Zr", "2e", 0.2169, 0.25, 0.9152], ["Ni", "2e", 0.6533, 0.25, 0.2956], ["Ge", "2e", 0.6584, 0.25, 0.7918]], "relaxed_in": "r²SCAN", "starting_structure": "a calculated one from the Alexandria database"}, "ground_state": {"method": "r²SCAN", "program": "our DFT code", "energy_above_hull_meV_per_atom": 44, "magnetic_order": "none"}, "notes_on_the_results": {"notes": ["Within 1.5 eV of the Fermi level the density of states, per eV and atom and averaged over about 0.1 eV, is highest (1.09) at the lower end of that range. Within 1.5 eV of the Fermi level it is lowest (0.38) at the upper end of that range."]}, "run_times": {"this_property": ["Our DFT code, r²SCAN single point with density of states (8 atoms, 350 k-points, 2,340-point k-mesh for the density of states): 37 s on 16 vCPUs (AMD EPYC)."]}}